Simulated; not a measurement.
{"formula": "TiCrAs", "space_group": "P-62m", "property": "phonon-limited electrical resistivity", "method": {"name": "An attempt at harmonic phonons and their coupling to the electrons by linear response in r²SCAN, without spin–orbit coupling, and then at the Boltzmann equation, whose result our own script scales to the converged plasma energy", "program": "dft", "known_error": "In our tests it gave 0.35 to 1.6 times the measured resistivities of 37 compounds, and typically 0.85 times."}, "notes": ["The remaining notes are on the crystal's structure and ground state.", "r²SCAN puts the magnetic metals Cr, Fe and Co too low in energy beside many of their compounds, so one that has been made can seem unstable, most of all where that element is among its competing phases.", "r²SCAN can give a metal moments that are too large, or that the real one lacks, and can choose the wrong order.", "r²SCAN's large moments on Cr made several metals' volumes over 5% too large in our tests."], "caution": "Some of these results are doubtful; see the notes after them.", "values": {"resistivity_300K_microohm_cm": null}, "structure": {"cell": {"a": 6.491, "c": 3.683}, "sites": [["Ti", "3f", 0.415, 0, 0], ["Cr", "3g", 0.7517, 0, 0.5], ["As", "1a", 0, 0, 0], ["As", "2d", "1/3", "2/3", 0.5]], "relaxed_in": "r²SCAN", "starting_structure": "a calculated one from the Materials Project"}, "ground_state": {"method": "r²SCAN", "program": "dft", "energy_above_hull_meV_per_atom": 82, "magnetic_order": "ferrimagnetic"}, "notes_on_the_results": {"notes": ["No value is given. The ground state has moments, which a run in PBEsol didn't keep, and this calculation is of the crystal without them.", "The run's numbers follow all the same. They may be far off.", "The DFT code relaxed the crystal again in r²SCAN, where its volume is 7.0% smaller and its cell's proportions change by 13%. Linear response gave its harmonic phonons and their coupling to the electrons, on a mesh that stands for a supercell 13 Å wide. The electrons' smearing of 0.4 eV, with which the phonons were calculated, can hide a weak charge-density wave. For the sums over the Fermi surface, the phonons and their coupling were interpolated onto a much denser mesh.", "By the Boltzmann equation, phonons give a perfect crystal 101 μΩ cm at 300 K, as the inverse of its mean conductivity. It is 135 in the plane of a and b, and 67.6 along c.", "Carriers, in r²SCAN: a plasma energy of 1.98 eV, 0.45 states per eV per atom at the Fermi level, and a root mean square speed of 0.21 × 10⁶ m/s. The plasma energy is a root mean square over directions. It is 1.74 in the plane of a and b, and 2.39 along c. The density of states is averaged over much less than 0.1 eV, and a mean over that range differs from it.", "Scattering: λ = 0.32, and λ_tr = 0.33 with each collision counted by how much it turns the current. Half of λ_tr comes from phonons under 24.6 meV. The lifetime, by Drude's formula, is 12.3 fs.", "In μΩ cm, the resistivity is 1207 λ_tr over the square of the plasma energy in eV, times 0.93 for how fully 300 K excites the phonons, and times 1.07 for the rest: the current favours the states that scatter least, and the bands change within kT of the Fermi level. With only the temperature and the phonons' excitation changed, as in Ziman's formula, it rises by 0.382% per K at 300 K, and falls to 12.2 μΩ cm at 77 K, where that formula errs high. Half of the resistivity at 77 K comes from phonons under 15.7 meV.", "The mean free path, weighted by the current, is 3.30 nm. A square wire 8 nm wide along c, the best of three directions at right angles, would have 81.1 μΩ cm, if its walls scatter every electron diffusely. Wires in other directions may differ: in our two tests on cubic metals, they gave up to 7% more in NiAl, and about twice as much in ReO₃.", "By Drude's formula, the resistivity is scaled from the plasma energy on the Fermi surface's mesh to the converged one. The mean free path isn't scaled, and its change with the mesh isn't given. With an eighth of the points on the mesh for the Fermi surface, the resistivity comes out within 1%, and the wire's differs by under 1%. The density of states on the mesh for the Fermi surface is 9% below the converged one, so λ is probably about as much too low. The figure that is given for the states at the Fermi level is the converged one, and not the mesh's. There were 2 runs, in which the phonons' mesh, the k-points and the Fermi surface's mesh stood for supercells of the following widths. At 13, 40 and 92 Å, the Fermi surface wasn't well resolved, and λ was 0.32. The run at 13, 40 and 132 Å gave this result. The phonons' own mesh wasn't refined."]}, "run_times": {"this_property": ["r²SCAN single point, 2 runs (9 atoms): 5 s (96 k-points) and 15 s (960 k-points) on 4 vCPUs.", "r²SCAN relaxation, 2 runs (9 atoms): 16 s (396 k-points, 4 steps) and 33 s (360 k-points, 7 steps) on 4 vCPUs (Intel Xeon 6975P-C).", "r²SCAN DFPT electron–phonon coupling with its ground state, Boltzmann resistivity and Eliashberg equations, 2 runs (9 atoms, 432 k-points, 16-point q-mesh): 8.6 min (5,488-point fine k- and q-mesh) and 9.5 min (16,000-point fine k- and q-mesh) on 60 vCPUs (Intel Xeon).", "Together these used 18 vCPU-hours."]}}